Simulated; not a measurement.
{"material": "amorphous Sr₀.₆Ca₀.₄O₀.₆₁N₀.₂₆ on GaN", "family": "amorphous insulators on GaN and silicon carbide", "design": {"channel": "GaN", "host": "Sr", "guest": "Ca", "share": 0.4, "nitrogen": 0.3}, "method": "Our DFT code. PAW at 500 eV. The learned potential PET-MAD quenches ten periodic stacks of the insulator and the channel, and six cells of the glass alone, and r²SCAN then relaxes them, the stacks for up to about eight steps. The stacks line up the two sides' potentials. The glass's edges are medians over its cells, from PBE0 with 1/ε∞ of exact exchange, in a snapshot of PET-MAD's zero-point and 300 K vibrations, and the channel's from HSE06 with spin–orbit coupling. By our own rule, each edge of the glass lies beyond a tail of a few levels. VASP's r²SCAN gives ε∞, the channel's lattice and its spin–orbit shift.", "check_against_measurements": {"summary": "Barriers for holes were compared with 18 photoemission values from three groups, mostly of simple oxides on GaN. A change of insulator within one group's values was 0.63 eV off, against 1.03 eV for predicting no change, but among the metal oxides alone it was hardly better than predicting no change. Barriers for electrons failed the same check (1.6 eV off, no better than no change), and oxynitrides, the interface's own dipole and the other properties are unchecked.", "properties": {"barrier for holes": {"bar": "missed, with an error in a change of 0.63 eV, where 0.5 was allowed and predicting no change gives 1.03", "least_change_taken_as_resolved": "0.65 eV"}}, "failed": {"barrier for electrons": "an error in a change of 1.63 eV, against a bar of 0.50 and 1.60 for predicting no change"}}, "known_limit": "Against 12 measured cases on GaN and SiC, ten of this method's conduction edges were within about 0.8 eV, as often high as low. MgO's was about 3 eV too low, and that of an oxide of Al and Ti 1.5 eV too high. So a change in the barrier for electrons between insulators was no better than predicting none.", "no_result": "Only 2 of the 6 cells of the glass could be calculated.", "run_times": ["r²SCAN and HSE06 on the channel's crystal in our DFT code (4 atoms): 11 s on 16 vCPUs (Intel Xeon).", "melt, quench and vibrations of the glass with PET-MAD, 6 runs (103 atoms): 1,906 to 3,945 s each on 4 vCPUs (AMD EPYC).", "r²SCAN relaxation of the glass in our DFT code, with no result, 4 runs: 367 to 1,024 s each on 16 vCPUs (Intel Xeon).", "r²SCAN relaxation of the glass in our DFT code, 2 runs (103 atoms): 213 to 589 s each on 16 vCPUs (Intel Xeon).", "levels of the glass in our DFT code, once with HSE06 and twice with dielectric-dependent PBE0, 2 runs (103 atoms): 466 to 656 s each on 16 vCPUs (Intel Xeon).", "melt and quench of the insulator on the channel with PET-MAD, 10 runs (288 atoms): 711 to 3,678 s each on 16 vCPUs (AMD EPYC, Intel Xeon).", "r²SCAN relaxation of the stack in our DFT code, 10 runs (378 atoms): 830 to 2,154 s each on 16 vCPUs (AMD EPYC, Intel Xeon)."]}